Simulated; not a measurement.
{"formula": "TiNiCu", "space_group": "Pnma", "property": "orbital make-up of the electronic states", "method": {"name": "r²SCAN, with Löwdin's projections of the states", "program": "our DFT code", "known_error": "In our tests on 61 crystals, our DFT code and VASP agreed within 0.05 eV on a centre and 1 point on a share nine times in ten, but another choice of orbitals often changes a share by 10 to 60% of itself, and typically moves a centre by 0.1 eV, or by 0.3 for an early metal's d and 0.7 for a metal's p."}, "notes": ["Our DFT code projects the states on free atoms' orbitals, made orthogonal by Löwdin's method, and our own script averages over energy, so counts and shares are approximate.", "A shell's centre is the mean energy of the middle 80% of its filled states, over all its element's atoms, and its marks are the means around their 10% and 90% points. Its count includes its share of the bonds, so a formally empty shell has one too.", "Energies are from the Fermi level, and states are counted down to −12 eV, or −17 for Ti 3d. A shell may have gaps between its marks, so its centre is a mean and needn't be a level. Weight in a distant band can pull a mark far out, and the centre too.", "Densities of states are of both spins, and are converged to about 5%, except beside narrow peaks and in dips. Those at the Fermi level are averaged over about 0.1 eV, so beside a steep edge they take in its tail.", "The rest of the states lies in shells that aren't named, such as most elements' outer s, or in no orbital, as between the atoms. Most metals' empty p shells aren't projected on, so their neighbours' counts and shares take in part of that weight."], "structure": {"cell": {"a": 6.22, "b": 3.102, "c": 7.847}, "sites": [["Ti", "4c", 0.1216, 0.25, 0.241], ["Ni", "4c", 0.1301, 0.25, 0.909], ["Cu", "4c", 0.1233, 0.25, 0.5756]], "relaxed_in": "r²SCAN", "starting_structure": "a calculated one from the Open Quantum Materials Database"}, "values": {"filled_shells": {"Ti 3d": {"electrons_per_atom": 3.0, "centre_eV": -2.28, "lower_mark_eV": -4.6, "upper_mark_eV": -0.5}, "Ni 3d": {"electrons_per_atom": 8.8, "centre_eV": -2.08, "lower_mark_eV": -3.6, "upper_mark_eV": -1.1}, "Cu 3d": {"electrons_per_atom": 9.7, "centre_eV": -3.58, "lower_mark_eV": -4.5, "upper_mark_eV": -2.2}}, "states_at_the_fermi_level_per_eV_per_atom": 0.4, "mean_states_per_eV_per_atom_in_ranges_from_the_fermi_level": {"−1.5 to 0 eV": 0.97, "−0.3 to 0 eV": 0.39, "0 to 0.3 eV": 0.4, "0 to 1.5 eV": 0.8}, "shares_at_the_fermi_level_percent": {"Ti 3d": 50, "Ni 3d": 17, "Cu 3d": 5, "the rest": 27}, "states_at_the_fermi_level_per_eV_per_atom_of_its_element": {"Ti 3d": 0.6, "Ni 3d": 0.21, "Cu 3d": 0.062}}, "ground_state": {"method": "r²SCAN", "program": "our DFT code", "energy_above_hull_meV_per_atom": 0, "magnetic_order": "none"}, "notes_on_the_results": {"notes": ["Within 1.5 eV of the Fermi level the density of states, per eV and atom and averaged over about 0.1 eV, is highest (2.13) at the lower end of that range. Within 1.5 eV of the Fermi level it is lowest (0.23) at +0.40 eV."]}, "run_times": {"this_property": ["Our DFT code, r²SCAN single point with density of states (12 atoms, 330 k-points, 2,079-point k-mesh for the density of states): 36 s on 16 vCPUs (AMD EPYC)."]}}